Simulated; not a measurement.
{"formula": "TlAgI2", "space_group": "I4/mcm", "property": "Seebeck coefficient against doping and temperature", "of": {"carriers": "holes"}, "method": {"name": "Boltzmann equation at a constant relaxation time, on r²SCAN's bands with spin–orbit coupling and without rVV10", "program": "The DFT code and BoltzTraP2 26.3.1", "known_error": "In our only tests with gaps over 1 eV in r²SCAN, on three oxides and TiCoSb, whose gaps reach 2.2 eV, it fell short of all 14 measured coefficients, typically by a third."}, "notes": ["BoltzTraP2 interpolated the bands from 92 k-points that symmetry leaves distinct, and misses further points near the edges by about 2 meV.", "Each mass is that of one parabolic band with as many holes and the same conductivity or Seebeck coefficient.", "The values without an axis are for grains of all orientations side by side.", "While one sign of carrier conducts, the coefficient depends on how the relaxation time changes with energy, and not on its length. The second set of values has scattering in proportion to the density of states, which in doped crystals missed measurements by more, nearly always falling short, and sometimes had the wrong sign.", "The highest power factor is sought among the dopings of 10¹⁷ to 10²¹ per cm³ that give the coefficient the carriers' own sign, and leave the Fermi level within 0.5 eV of the gap.", "Doping only moves the Fermi level in the static crystal's bands, which is crude at 10²¹ per cm³. Phonon drag and polarons are left out, and whether the crystal can be so doped or so heated isn't calculated.", "The remaining notes are on the crystal's structure and ground state.", "r²SCAN+rVV10 puts Cu's and Ag's filled d levels too high, so such a compound's gap is typically 1 to 2 eV too narrow, and can close.", "With spin–orbit coupling a gap in r²SCAN+rVV10 is usually too narrow, so it needn't be nearer the real one than the gap without."], "caution": "Some of these results are doubtful; see the notes after them.", "values": {"net_doping_per_cm3": [1e+18, 1e+19, 1e+20, 1e+21], "seebeck_coefficient_microvolt_per_K": {"300 K": [526, 336, 192, 101], "600 K": [702, 505, 316, 148], "900 K": [760, 563, 366, 178]}, "seebeck_coefficient_with_scattering_by_density_of_states_microvolt_per_K": {"300 K": [413, 220, 56, 20], "600 K": [561, 364, 177, 59], "900 K": [639, 449, 256, 99]}, "seebeck_coefficient_by_axis_microvolt_per_K": {"a": {"300 K": [489, 297, 148, 68], "600 K": [658, 461, 274, 128], "900 K": [737, 541, 347, 173]}, "c": {"300 K": [562, 371, 223, 112], "600 K": [725, 527, 335, 155], "900 K": [769, 571, 374, 179]}}, "conductivity_over_relaxation_time_1e18_per_ohm_m_s": {"300 K": [0.025, 0.24, 2.0, 13], "600 K": [0.014, 0.14, 1.4, 11], "900 K": [0.011, 0.11, 1.1, 9.3]}, "conductivity_over_relaxation_time_by_axis_1e18_per_ohm_m_s": {"a": {"300 K": [0.018, 0.17, 1.2, 5.0], "600 K": [0.0072, 0.072, 0.65, 4.1], "900 K": [0.0047, 0.047, 0.45, 3.6]}, "c": {"300 K": [0.037, 0.37, 3.5, 28], "600 K": [0.028, 0.28, 2.8, 25], "900 K": [0.023, 0.23, 2.3, 21]}}, "undoped_seebeck_coefficient_microvolt_per_K": {"900 K": -569}, "undoped_seebeck_coefficient_with_scattering_by_density_of_states_microvolt_per_K": {"900 K": -834}, "undoped_seebeck_coefficient_by_axis_microvolt_per_K": {"a": {"900 K": -739}, "c": {"900 K": -380}}, "undoped_conductivity_over_relaxation_time_1e18_per_ohm_m_s": {"900 K": 0.0007}, "undoped_conductivity_over_relaxation_time_by_axis_1e18_per_ohm_m_s": {"a": {"900 K": 0.00055}, "c": {"900 K": 0.001}}, "undoped_carriers_of_each_sign_per_cm3": {"900 K": 1.2e+16}, "fermi_level_below_the_valence_band_top_eV": {"300 K": [-0.08, -0.02, 0.05, 0.14], "600 K": [-0.27, -0.15, -0.03, 0.12], "900 K": [-0.48, -0.3, -0.12, 0.08]}, "conductivity_mass_in_electron_masses": {"300 K": [1.1, 1.2, 1.4, 2.2], "600 K": [2.0, 2.0, 2.1, 2.6], "900 K": [2.6, 2.6, 2.7, 3.0]}, "seebeck_mass_in_electron_masses": {"300 K": [1.3, 1.4, 1.9, 3.6], "600 K": [2.5, 2.5, 2.7, 3.0], "900 K": [2.6, 2.6, 2.7, 2.6]}, "highest_power_factor_over_relaxation_time_1e10_W_per_m_K2_s": {"300 K": 14, "600 K": 24, "900 K": 29}, "doping_at_that_power_factor_per_cm3": {"300 K": 7e+20, "600 K": 8e+20, "900 K": 1e+21}, "seebeck_coefficient_at_that_power_factor_microvolt_per_K": {"300 K": 119, "600 K": 165, "900 K": 181}, "gap_of_these_bands_eV": 1.48}, "structure": {"cell": {"a": 8.285, "c": 7.673}, "sites": [["Tl", "4a", 0, 0, 0.25], ["Ag", "4b", 0, 0.5, 0.25], ["I", "8h", 0.1821, 0.6821, 0]], "relaxed_in": "r²SCAN+rVV10", "starting_structure": "a measured one from the Crystallography Open Database"}, "ground_state": {"method": "r²SCAN+rVV10", "program": "dft", "energy_above_hull_meV_per_atom": 0, "magnetic_order": "none"}, "notes_on_the_results": {"notes": ["The bands have a gap of 1.48 eV, against a gap of 1.80 eV without spin–orbit coupling.", "Within 0.3 eV of their top, the valence bands have maxima at the zone-boundary point k = (1, 0, 0) (one valley), at a point near k = (0.29, 0.29, 0) (4 valleys, 0.11 eV lower) and at a point near k = (0, 0, 0.78) (2 valleys, 0.29 eV lower). Here k is in the reciprocal axes of the conventional cell. Valleys with a barrier of under 15 meV between them count as one.", "The undoped values hang on the gap, and the coefficient above all on the assumption that electrons and holes have the same relaxation time. At 900 K they hold only for a perfect crystal, since a real one's defects can outnumber so few carriers. At 900 K the coefficient can be tens of μV/K off, since the sums count no state over 18 kT from the Fermi level. At 300 and 600 K the gap is too wide for the sums to give them.", "The remaining notes are on the crystal's structure and ground state.", "An estimate puts this formula's other structure higher. It rests on a stored DFT result in the DFT code's r²SCAN, shifted by a fit to the scale of the DFT code's r²SCAN+rVV10. Only the shift depends on a structure that a learned potential relaxed."]}, "run_times": {"this_property": ["r²SCAN single point, 2 runs (8 atoms): 7 s (32 k-points) and 9 s (192 k-points) on 4 vCPUs (AMD EPYC).", "r²SCAN single point with band energies, 2 runs (8 atoms, 32 k-points): 5 s (bands at 3 k-points) and 7 s (bands at 36 k-points) on 4 vCPUs (AMD EPYC).", "r²SCAN+SOC single point with band energies, 3 runs (8 atoms, 32 k-points): from 10 s (bands at 21 k-points) to 24 s (bands at 72 k-points) on 16 vCPUs (AMD EPYC), summing to 46 s.", "BoltzTraP2, band interpolation and Boltzmann transport (8 atoms, 10 bands, 92 irreducible k-points): 5 s on 4 vCPUs (AMD EPYC).", "BoltzTraP2, band interpolation and search for valleys (8 atoms, 10 bands, 92 irreducible k-points): 2 s on 4 vCPUs (AMD EPYC).", "Together these used 15 vCPU-minutes."]}}